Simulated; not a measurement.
{"formula": "BaBiO2I", "space_group": "Cmcm", "property": "Seebeck coefficient against doping and temperature", "of": {"carriers": "electrons"}, "method": {"name": "Boltzmann equation at a constant relaxation time, on r²SCAN's bands with spin–orbit coupling", "program": "The DFT code and BoltzTraP2 26.3.1", "known_error": "In our only tests with gaps over 1 eV in r²SCAN, on three oxides and TiCoSb, whose gaps reach 2.2 eV, it fell short of all 14 measured coefficients, typically by a third."}, "notes": ["BoltzTraP2 interpolated the bands from 259 k-points that symmetry leaves distinct, and misses further points near the edges by about 1 meV.", "Each mass is that of one parabolic band with as many electrons and the same conductivity or Seebeck coefficient.", "The values without an axis are for grains of all orientations side by side.", "While one sign of carrier conducts, the coefficient depends on how the relaxation time changes with energy, and not on its length. The second set of values has scattering in proportion to the density of states, which in doped crystals missed measurements by more, nearly always falling short, and sometimes had the wrong sign.", "The highest power factor is sought among the dopings of 10¹⁷ to 10²¹ per cm³ that give the coefficient the carriers' own sign, and leave the Fermi level within 0.5 eV of the gap.", "Doping only moves the Fermi level in the static crystal's bands, which is crude at 10²¹ per cm³. Phonon drag and polarons are left out, and whether the crystal can be so doped or so heated isn't calculated.", "The remaining notes are on the crystal's structure and ground state.", "With spin–orbit coupling a gap in r²SCAN is usually too narrow, so it needn't be nearer the real one than the gap without."], "structure": {"cell": {"a": 6.11, "b": 14.274, "c": 5.864}, "sites": [["Ba", "4c", 0, 0.1009, 0.25], ["Bi", "4c", 0, 0.432, 0.25], ["O", "8e", 0.2785, 0, 0], ["I", "4c", 0, 0.7527, 0.25]], "relaxed_in": "r²SCAN", "starting_structure": "a measured one from the Crystallography Open Database"}, "values": {"net_doping_per_cm3": [1e+18, 1e+19, 1e+20, 1e+21], "seebeck_coefficient_microvolt_per_K": {"300 K": [-601, -403, -208, -57], "600 K": [-675, -477, -280, -99], "900 K": [-715, -517, -319, -128]}, "seebeck_coefficient_with_scattering_by_density_of_states_microvolt_per_K": {"300 K": [-570, -372, -178, -40], "600 K": [-644, -445, -250, -89], "900 K": [-692, -494, -298, -121]}, "seebeck_coefficient_by_axis_microvolt_per_K": {"a": {"300 K": [-612, -413, -214, -20], "600 K": [-656, -457, -257, -54], "900 K": [-687, -489, -290, -100]}, "b": {"300 K": [-590, -391, -196, -26], "600 K": [-648, -450, -251, -59], "900 K": [-681, -482, -284, -91]}, "c": {"300 K": [-602, -404, -210, -66], "600 K": [-683, -485, -289, -108], "900 K": [-724, -526, -328, -135]}}, "conductivity_over_relaxation_time_1e18_per_ohm_m_s": {"300 K": [0.022, 0.22, 2.2, 19], "600 K": [0.02, 0.2, 2.0, 18], "900 K": [0.019, 0.18, 1.8, 16]}, "conductivity_over_relaxation_time_by_axis_1e18_per_ohm_m_s": {"a": {"300 K": [0.0054, 0.054, 0.55, 4.0], "600 K": [0.0048, 0.048, 0.47, 3.2], "900 K": [0.0039, 0.039, 0.38, 2.8]}, "b": {"300 K": [0.013, 0.13, 1.2, 7.8], "600 K": [0.01, 0.1, 0.97, 6.4], "900 K": [0.0079, 0.079, 0.77, 5.5]}, "c": {"300 K": [0.048, 0.48, 4.8, 44], "600 K": [0.046, 0.46, 4.5, 43], "900 K": [0.044, 0.44, 4.3, 41]}}, "fermi_level_above_the_conduction_band_bottom_eV": {"300 K": [-0.12, -0.06, 0.01, 0.15], "600 K": [-0.29, -0.17, -0.05, 0.13], "900 K": [-0.48, -0.3, -0.12, 0.12]}, "conductivity_mass_in_electron_masses": {"300 K": [1.3, 1.3, 1.3, 1.5], "600 K": [1.4, 1.4, 1.4, 1.6], "900 K": [1.5, 1.5, 1.5, 1.7]}, "seebeck_mass_in_electron_masses": {"300 K": [2.3, 2.3, 2.2, 1.9], "600 K": [2.0, 2.0, 2.0, 1.8], "900 K": [1.9, 1.9, 1.8, 1.6]}, "highest_power_factor_over_relaxation_time_1e10_W_per_m_K2_s": {"300 K": 10, "600 K": 21, "900 K": 30}, "doping_at_that_power_factor_per_cm3": {"300 K": 2e+20, "600 K": 4e+20, "900 K": 6e+20}, "seebeck_coefficient_at_that_power_factor_microvolt_per_K": {"300 K": -153, "600 K": -167, "900 K": -174}, "gap_of_these_bands_eV": 3.13}, "ground_state": {"method": "r²SCAN", "program": "dft", "energy_above_hull_meV_per_atom": 0, "magnetic_order": "none"}, "notes_on_the_results": {"notes": ["The bands have a gap of 3.13 eV, against a gap of 3.43 eV without spin–orbit coupling.", "Within 0.3 eV of their bottom, the conduction bands have minima at Γ (one valley) and at the zone-boundary point k = (0, 1, 0) (one valley, 0.27 eV higher). Here k is in the reciprocal axes of the conventional cell. Valleys with a barrier of under 15 meV between them count as one.", "The remaining notes are on the crystal's structure and ground state.", "Without spin–orbit coupling, a wide gap in r²SCAN of an oxide of Bi is typically within about 10% of the measured edge of absorption."]}, "run_times": {"this_property": ["r²SCAN+SOC single point with band energies, 3 runs (10 atoms, 36 k-points): from 18 s (bands at 36 k-points) to 41 s (bands at 161 k-points) on 16 vCPUs (AMD EPYC), summing to 89 s.", "BoltzTraP2, band interpolation and Boltzmann transport (10 atoms, 10 bands, 259 irreducible k-points): 7 s on 4 vCPUs (AMD EPYC).", "BoltzTraP2, band interpolation and search for valleys (10 atoms, 10 bands, 259 irreducible k-points): 4 s on 4 vCPUs (AMD EPYC).", "Together these used 24 vCPU-minutes."]}}